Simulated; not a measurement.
{"formula": "C6H6NO6PZn", "space_group": "P2_1/m", "property": "dielectric response", "method": {"name": "r²SCAN perturbation theory for the field, and r²SCAN+rVV10 finite displacements for the vibrations, at 0 K", "program": "dft", "known_error": "In our tests against measurements, in r²SCAN, electronic permittivities of main-group and closed-shell compounds were typically 4% too high (65 crystals), but no tested crystal was molecular or hydrogen-bonded."}, "notes": ["The indices and the reflectance, at normal incidence, hold well below the gap and above the vibrations, and the polarisability is by Clausius and Mossotti's relation. A single permittivity is a mean over directions, and the single index and the reflectance follow from the mean electronic permittivity. The principal indices are listed lowest first, and the birefringence is their spread.", "Tensors have x along a and y in the plane of a and b, and a Born tensor is that of the atom at its site's listed position, with a row for each direction of the field. An element's sites are numbered in the structure's order.", "The listed frequencies are harmonic, at Γ and transverse, with each degenerate set given once, and a negative one is imaginary. Stability away from Γ wasn't calculated.", "The remaining notes are on the crystal's structure and ground state.", "The gap in r²SCAN+rVV10 is typically 20 to 30% too narrow, by our tests."], "caution": "Some of these results are doubtful; see the notes after them.", "values": {"static_permittivity": null, "electronic_permittivity": 2.8, "ionic_permittivity": null, "refractive_index": 1.67, "principal_refractive_indices": [1.509, 1.693, 1.802], "birefringence": 0.293, "reflectance_below_the_gap": 0.063, "electronic_polarisability_Å3_per_formula_unit": 18.9, "static_permittivity_tensor": null, "electronic_permittivity_tensor": [[2.92, 0, 0.13], [0, 2.28, 0], [0.13, 0, 3.19]], "born_charges_e": [{"site": "N", "mean": -0.59, "tensor": [[-0.55, 0, -0.27], [0, -0.41, 0], [-0.3, 0, -0.82]]}, {"site": "H1", "mean": 0.15, "tensor": [[0.15, 0, 0.04], [0, 0.16, 0], [0.01, 0, 0.15]]}, {"site": "H2", "mean": 0.2, "tensor": [[0.21, 0, -0.08], [0, 0.16, 0], [-0.08, 0, 0.23]]}, {"site": "H3", "mean": 0.95, "tensor": [[0.84, 0, 1.01], [0, 0.4, 0], [0.79, 0, 1.6]]}, {"site": "H4", "mean": 0.11, "tensor": [[0.04, 0, 0.02], [0, 0.16, 0], [0.07, 0, 0.12]]}, {"site": "H5", "mean": 0.57, "tensor": [[0.81, -0.19, 0.13], [-0.03, 0.47, -0.06], [0.01, -0.03, 0.43]]}, {"site": "Zn", "mean": 2.47, "tensor": [[2.36, 0, 0.12], [0, 2.61, 0], [0.4, 0, 2.43]]}, {"site": "C1", "mean": 0.19, "tensor": [[0.47, 0, 0.39], [0, 0.05, 0], [-0.22, 0, 0.05]]}, {"site": "C2", "mean": -0.08, "tensor": [[-0.23, 0, -0.26], [0, -0.17, 0], [0.28, 0, 0.14]]}, {"site": "C3", "mean": -0.17, "tensor": [[-0.4, 0, -0.36], [0, -0.06, 0], [0.27, 0, -0.05]]}, {"site": "C4", "mean": -0.27, "tensor": [[-0.09, 0, 0.31], [0, -0.02, 0], [-0.1, 0, -0.69]]}, {"site": "C5", "mean": -0.02, "tensor": [[0.05, 0, -0.33], [0, 0.06, 0], [-0.46, 0, -0.17]]}, {"site": "C6", "mean": 1.69, "tensor": [[2.26, 0, 0.27], [0, 0.46, 0], [0.4, 0, 2.36]]}, {"site": "P", "mean": 3.11, "tensor": [[3.12, 0, 0.28], [0, 3.2, 0], [0.23, 0, 3.01]]}, {"site": "O1", "mean": -1.24, "tensor": [[-0.97, 0, -0.05], [0, -0.58, 0], [-0.13, 0, -2.17]]}, {"site": "O2", "mean": -1.13, "tensor": [[-1.66, 0, 0.16], [0, -0.85, 0], [0.2, 0, -0.89]]}, {"site": "O3", "mean": -1.27, "tensor": [[-1.94, 0, -0.58], [0, -0.53, 0], [-0.58, 0, -1.32]]}, {"site": "O4", "mean": -1.78, "tensor": [[-2.07, 0, -0.89], [0, -1.08, 0], [-1.0, 0, -2.18]]}, {"site": "O5", "mean": -1.73, "tensor": [[-1.61, 0.4, -0.02], [0.42, -2.25, -0.23], [0.1, -0.28, -1.32]]}], "infrared_active_frequencies_cm-1": [15, 78, 86, 123, 166, 169, 170, 191, 201, 204, 221, 236, 255, 295, 310, 349, 357, 390, 393, 429, 437, 449, 540, 550, 572, 592, 692, 740, 748, 757, 782, 824, 874, 892, 970, 992, 1016, 1024, 1036, 1111, 1122, 1123, 1148, 1202, 1298, 1307, 1349, 1401, 1491, 1505, 1585, 1630, 1646, 1694, 2589, 3162, 3178, 3180, 3557, 3559], "permittivity_that_each_adds": null, "other_optical_frequencies_cm-1": [-50, 57, 67, 85, 99, 107, 126, 134, 160, 177, 189, 201, 206, 224, 227, 247, 276, 296, 348, 357, 373, 389, 427, 437, 469, 530, 553, 573, 599, 692, 745, 753, 777, 805, 857, 876, 900, 968, 990, 1010, 1023, 1036, 1092, 1118, 1120, 1148, 1200, 1297, 1309, 1341, 1402, 1488, 1505, 1585, 1616, 1630, 1700, 2605, 3162, 3179, 3180, 3550, 3571], "highest_polar_longitudinal_frequency_cm-1": 3566}, "structure": {"cell": {"a": 8.007, "b": 6.48, "c": 8.986, "beta": 114.75}, "sites": [["N", "2e", 0.0301, 0.25, 0.2396], ["H", "2e", 0.2091, 0.25, 0.6521], ["H", "2e", 0.4818, 0.25, 0.3302], ["H", "2e", 0.8073, 0.25, 0.7308], ["H", "2e", 0.9073, 0.25, 0.4002], ["H", "4f", 0.479, 0.6334, 0.8977], ["Zn", "2e", 0.7839, 0.25, 0.0281], ["C", "2e", 0.0386, 0.25, 0.3918], ["C", "2e", 0.1853, 0.25, 0.2167], ["C", "2e", 0.204, 0.25, 0.5296], ["C", "2e", 0.357, 0.25, 0.3495], ["C", "2e", 0.3661, 0.25, 0.5071], ["C", "2e", 0.5454, 0.25, 0.6537], ["P", "2e", 0.1629, 0.25, 0.0048], ["O", "2e", 0.5488, 0.25, 0.7916], ["O", "2e", 0.605, 0.25, 0.1455], ["O", "2e", 0.6911, 0.25, 0.6224], ["O", "2e", 0.9548, 0.25, 0.9022], ["O", "4f", 0.2613, 0.0588, 0.9853]], "relaxed_in": "r²SCAN+rVV10", "starting_structure": "a measured one from the Crystallography Open Database"}, "ground_state": {"method": "r²SCAN+rVV10", "program": "dft", "energy_above_hull_meV_per_atom": 183, "magnetic_order": "none"}, "notes_on_the_results": {"notes": ["Light that passes straight through the layers has indices of 1.509 and 1.801, which differ by 0.292.", "The static permittivity is too unsure to count as a result. A polar vibration, at 15 cm⁻¹, is too near zero to tell whether the crystal would distort, since for such a vibration a real frequency under 39 cm⁻¹ can't be told from an imaginary one. As calculated, the static permittivity would be 17.3 along b, and from 4.16 to 5.54 in the plane of a and c, with a mean of 9.01.", "The lowest optical vibration's kinetic energy is 62% O, 20% H and 14% Zn, and the highest one's 93% H.", "By site, the lowest vibration's kinetic energy is 29% O5, 23% O4, 19% H5 and 14% Zn.", "A proton lies in a short hydrogen bond, which harmonic vibrations describe poorly.", "The structure's symmetry forbids piezoelectricity."]}, "run_times": {"this_property": ["r²SCAN+rVV10 finite-difference Γ-point phonons with their ground state (42 atoms, 36 k-points): 9.9 min on 16 vCPUs (Intel Xeon).", "r²SCAN DFPT permittivity and Born charges with their ground state (42 atoms, 36 k-points, further k-points of its own for the field's response): 26 s on 16 vCPUs (AMD EPYC).", "Together these used 2.8 vCPU-hours."]}}